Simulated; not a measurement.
{"formula": "C19H15NO4", "space_group": "P-1", "property": "refractive index and optical absorption", "method": {"name": "r²SCAN+rVV10 by independent particles, moved to HSE06's gap, without excitons, local fields, phonons or spin–orbit coupling", "program": "dft", "known_error": "In our tests on three crystals of molecules or rare-gas atoms the refractive index was 6 to 9% too high, partly because their relaxed cells are denser than the measured ones."}, "notes": ["Local fields, which are strong in a molecule or a molecular ion, would lower the index most along its bonds, and can halve the birefringence, though they hardly changed a carbonate's.", "The onsets rest on HSE06's gap, which is too narrow in such crystals, and leave out excitons, which lower a real edge and so take back much of that error, or reverse it. In our two tests, that gap lay 0.3 and 0.4 eV above the measured edge of absorption.", "Coordinates of k are in the reciprocal axes of the conventional cell.", "The remaining notes are on the crystal's structure and ground state.", "In a crystal of molecules, the gap in r²SCAN+rVV10 was typically 35 to 45% narrower than by G₀W₀ in our tests."], "structure": {"cell": {"a": 6.584, "b": 7.966, "c": 13.502, "alpha": 90.63, "beta": 94.99, "gamma": 97.36}, "sites": [["C", "2i", 0.0099, 0.0729, 0.2927], ["C", "2i", 0.0829, 0.0744, 0.7741], ["C", "2i", 0.1263, 0.6111, 0.0946], ["C", "2i", 0.1917, 0.5263, 0.1779], ["C", "2i", 0.2154, 0.1611, 0.2692], ["C", "2i", 0.2444, 0.6725, 0.4847], ["C", "2i", 0.2522, 0.7899, 0.9452], ["C", "2i", 0.2727, 0.6892, 0.0367], ["C", "2i", 0.2969, 0.3146, 0.3369], ["C", "2i", 0.3158, 0.7624, 0.4046], ["C", "2i", 0.3395, 0.1812, 0.5117], ["C", "2i", 0.3533, 0.5614, 0.6572], ["C", "2i", 0.3848, 0.6553, 0.5657], ["C", "2i", 0.4031, 0.2225, 0.0099], ["C", "2i", 0.4017, 0.5146, 0.2041], ["C", "2i", 0.4109, 0.2733, 0.4324], ["C", "2i", 0.451, 0.4059, 0.8548], ["C", "2i", 0.4791, 0.1651, 0.5934], ["C", "2i", 0.4792, 0.6813, 0.0631], ["H", "2i", 0.0351, 0.3806, 0.9243], ["H", "2i", 0.0067, 0.9068, 0.1635], ["H", "2i", 0.0998, 0.1896, 0.7305], ["H", "2i", 0.0769, 0.4722, 0.2252], ["H", "2i", 0.0847, 0.6186, 0.4839], ["H", "2i", 0.1695, 0.3836, 0.3527], ["H", "2i", 0.1716, 0.7167, 0.8812], ["H", "2i", 0.1792, 0.9034, 0.9558], ["H", "2i", 0.1811, 0.1239, 0.511], ["H", "2i", 0.2382, 0.0537, 0.8022], ["H", "2i", 0.1988, 0.1974, 0.191], ["H", "2i", 0.2112, 0.775, 0.3394], ["H", "2i", 0.2897, 0.4106, 0.8351], ["H", "2i", 0.326, 0.0691, 0.2709], ["H", "2i", 0.4255, 0.0936, 0.656], ["O", "2i", 0.0795, 0.8803, 0.639], ["O", "2i", 0.1936, 0.4838, 0.6823], ["O", "2i", 0.2192, 0.1947, 0.0156], ["O", "2i", 0.462, 0.8407, 0.9226], ["N", "2i", 0.4547, 0.4253, 0.2889]], "relaxed_in": "r²SCAN+rVV10", "starting_structure": "a measured one from the Crystallography Open Database"}, "values": {"refractive_index_at_long_wavelengths": 1.82, "electronic_permittivity": 3.3, "refractive_index_at_589_nm": 1.87, "refractive_index_at_589_nm_by_polarisation": {"at 30° from b": 1.57, "nearly perpendicular to the bc plane": 1.98, "at 29° from c": 2.04}, "birefringence_at_long_wavelengths": 0.407, "birefringence_at_589_nm": 0.478, "abbe_number": 18, "onset_of_direct_absorption_at_1_per_μm_eV": 3.69, "onset_above_band_gap_eV": 0.01, "onset_of_direct_absorption_at_10_per_μm_eV": 4.16, "direct_absorption_at_589_nm_per_μm": 0, "efficiency_of_an_ideal_solar_cell_0.5_μm_thick_by_direct_absorption_percent": 0.6}, "ground_state": {"method": "r²SCAN+rVV10", "program": "dft", "energy_above_hull_meV_per_atom": 194, "magnetic_order": "none"}, "notes_on_the_results": {"notes": ["Every transition is moved up by 0.81 eV, which makes the least direct gap 3.69 eV, as in HSE06. That is also its band gap, to within 0.02 eV.", "The transition across r²SCAN+rVV10's least direct gap, at the zone-boundary point k = (0.5, 0, 0), is weak: its Kane energy 2|p|²/m is 0.31 eV, as a mean over polarisations. The first transition at that point whose mean Kane energy is 1 eV or more lies 0.52 eV higher.", "Some polarisation reaches 1 per μm at 3.69 eV, and at 4.41 eV all of them do, a spread of 0.73 eV. The first polarisation lies at 12° from a and the last at 24° from b, 87° apart.", "Up to 11 eV, the mean ε₂, smoothed by 0.1 eV, has 7 peaks, of which the lowest in energy and the most prominent are 3.4 at 4.3 eV, 3.1 at 5.4 eV, 3.2 at 6.4 eV and 1.6 at 8.1 eV.", "The remaining notes are on the crystal's structure and ground state.", "Its volume ends 6% smaller than in the measured structure from which it began. The calculation leaves out thermal and zero-point expansion."]}, "run_times": {"this_property": ["HSE06 single point with band energies (78 atoms, 18 k-points, bands at 6 k-points): 58 s on 32 vCPUs (Intel Xeon).", "r²SCAN+rVV10 single point with independent-particle optics (78 atoms, 24 k-points, 12-point k-mesh for the optics, 297 bands, k·p interpolation between the k-points): 43 s on 16 vCPUs (AMD EPYC).", "r²SCAN+rVV10 single point with independent-particle optics (78 atoms, 24 k-points, 1 k-point for the optics, 106 empty bands): 31 s on 16 vCPUs (AMD EPYC).", "Together these used 51 vCPU-minutes."]}}